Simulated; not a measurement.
{"formula": "LiVOsGe", "space_group": "F-43m", "property": "relaxed structure and formation energy", "method": {"name": "r²SCAN", "program": "dft", "known_error": "On alloys and other crystals with few anions or none in our tests, it missed measured formation enthalpies by 0.05 eV per atom and volumes by 1.5% on average. Its competing phases and elements may have used any of our builds. Put on one zero, their energies agreed within 0.13 meV per atom in nine of ten, but about one magnetic run in fifty ended in another state."}, "notes": ["A learned potential took the relaxation's first steps, and DFT finished it. No distortion of lower symmetry was looked for, except any that an order of spins or orbitals brings, so the crystal may be unstable against one.", "The values with spin–orbit coupling rest on a further run, with no atom moved. All the others leave it out.", "The hull is built from a list of measured and predicted phases of these elements, in the same method. Most of those were relaxed by a learned potential and then loosely by DFT, which in a few left the potential's cell as it was.", "In our tests the cohesive energies of 22 transition metals missed by 0.4 eV per atom on average, and a compound carries its elements' errors in proportion.", "The formation energy is relative to bcc Li, bcc V, hcp Os and diamond Ge.", "Our list of phases has no other structure of this formula, so none was compared.", "In an intermetallic compound, boride, carbide or silicide of a transition metal, the gap in r²SCAN can be too wide as well as too narrow."], "caution": "Some of these results are doubtful; see the notes after them.", "values": {"formation_energy_eV_per_atom": -0.367, "energy_above_hull_meV_per_atom": 0, "cohesive_energy_eV_per_atom": 4.93, "band_gap_eV": 0.38, "gap_is_direct": false, "least_direct_gap_eV": 1.1, "density_g_per_cm3": 10.2, "volume_Å3_per_atom": 13.06, "magnetic_order": "none", "formation_energy_with_spin_orbit_eV_per_atom": -0.357, "band_gap_with_spin_orbit_eV": 0.32, "least_direct_gap_with_spin_orbit_eV": 0.98, "dimensions_of_bonding": 3, "is_polar": false, "nearest_neighbours_Å": {"Li–Ge": 2.57, "Li–V": 2.57, "V–Os": 2.57}, "neighbours": {"Li": "4 V at 2.57 Å, 4 Ge at 2.57 Å and 6 Os at 2.97 Å", "V": "4 Os at 2.57 Å, 4 Li at 2.57 Å and 6 Ge at 2.97 Å", "Os": "4 V at 2.57 Å, 4 Ge at 2.57 Å and 6 Li at 2.97 Å", "Ge": "4 Li at 2.57 Å, 4 Os at 2.57 Å and 6 V at 2.97 Å"}, "lowest_mixture_of_other_formulas": [{"formula": "V5OsGe2", "space_group": "P-4m2", "share_of_atoms": 0.4, "formation_energy_eV_per_atom": -0.448, "structure_is_by_analogy": true}, {"formula": "Li9Ge4", "space_group": "C2/m", "share_of_atoms": 0.361, "formation_energy_eV_per_atom": -0.388, "structure_is_by_analogy": true}, {"formula": "Os", "share_of_atoms": 0.174}, {"formula": "Os2Ge3", "space_group": "Pbcn", "share_of_atoms": 0.065, "formation_energy_eV_per_atom": -0.055, "structure_is_from": "the Materials Project"}], "energy_above_that_mixture_meV_per_atom": -44}, "structure": {"cell": {"a": 5.934}, "sites": [["Li", "4a", 0, 0, 0], ["V", "4c", 0.25, 0.25, 0.25], ["Os", "4b", 0.5, 0.5, 0.5], ["Ge", "4d", 0.75, 0.75, 0.75]], "relaxed_in": "r²SCAN", "before_relaxation": {"source": "a calculated one from the Open Quantum Materials Database", "space_group": "F-43m", "cell": {"a": 5.956}, "sites": [["Li", "4a", 0, 0, 0], ["V", "4c", 0.25, 0.25, 0.25], ["Os", "4b", 0.5, 0.5, 0.5], ["Ge", "4d", 0.75, 0.75, 0.75]]}}, "notes_on_the_results": {"notes": ["With a gap as narrow as this crystal's, r²SCAN can put the wrong valley lowest, as it does in Ge.", "The relaxed crystal is itself among the listed phases, one from Alexandria.", "No moments survive from a start with parallel spins.", "The band gap is indirect, from L to X. The least direct gap lies at a point near k = (0.8, 0.47, 0). Here k is in the reciprocal axes of the conventional cell."]}, "run_times": {"relaxation_and_ground_state": ["The learned potential PET-OMat, first guess at the structure, which DFT may not use (4 atoms): 10 s on 4 vCPUs (AMD EPYC).", "r²SCAN single point, 4 runs (4 atoms): from 4 s (9×9×9 k-mesh) to 7 s (1,024 k-points) on 4 vCPUs (Intel Xeon), summing to 21 s.", "r²SCAN relaxation (4 atoms, 7×7×7 k-mesh, 5 steps): 8 s on 4 vCPUs (Intel Xeon).", "r²SCAN single point with band energies, 2 runs (4 atoms, 432 k-points): 5 s (bands at 98 k-points) and 5 s (bands at 30 k-points) on 4 vCPUs (Intel Xeon).", "r²SCAN+SOC single point with band energies (4 atoms, 6×6×6 k-mesh, bands at 10 k-points): 8 s on 4 vCPUs (Intel Xeon).", "Together these used 3.8 vCPU-minutes."]}}